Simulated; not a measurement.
{"formula": "IrP3O9", "space_group": "P-1", "property": "orbital make-up of the electronic states", "method": {"name": "r²SCAN, with Löwdin's projections of the states", "program": "our DFT code", "known_error": "In our tests on 61 crystals, our DFT code and VASP agreed within 0.05 eV on a centre and 1 point on a share nine times in ten, but another choice of orbitals often changes a share by 10 to 60% of itself, and typically moves a centre by 0.1 eV, or by 0.3 for an early metal's d and 0.7 for a metal's p."}, "notes": ["Our DFT code projects the states on free atoms' orbitals, made orthogonal by Löwdin's method, and our own script averages over energy, so counts and shares are approximate.", "A shell's centre is the mean energy of the middle 80% of its filled states, over all its element's atoms, and its marks are the means around their 10% and 90% points. Its count includes its share of the bonds, so a formally empty shell has one too.", "Energies are from the valence-band top, and states are counted down to −12 eV. A shell may have gaps between its marks, so its centre is a mean and needn't be a level. Weight in a distant band can pull a mark far out, and the centre too.", "The shares of the highest filled and the lowest empty state are means over any states that are degenerate with them. Those within 0.3 eV can differ, since a flatter band nearby can outweigh that state.", "The rest of the states lies in shells that aren't named, such as most elements' outer s, or in no orbital, as between the atoms. Most metals' empty p shells aren't projected on, so their neighbours' counts and shares take in part of that weight.", "These states are calculated without spin–orbit coupling, which would split Ir 5d.", "The remaining notes are on the crystal's structure and ground state.", "In our tests on compounds of Rh, Ir, Pd, Pt or Au with oxygen or a halogen, the gap in r²SCAN was typically 30 to 50% narrower than HSE06's, which may itself be too wide.", "With spin–orbit coupling a gap in r²SCAN is usually too narrow, so it needn't be nearer the real one than the gap without."], "caution": "Some of these results are doubtful; see the notes after them.", "values": {"filled_shells": {"Ir 5d": {"electrons_per_atom": 7.1, "centre_eV": -2.0, "lower_mark_eV": -7.5, "upper_mark_eV": -0.1}, "P 3p": {"electrons_per_atom": 1.0, "centre_eV": -7.7, "lower_mark_eV": -10.9, "upper_mark_eV": -3.9}, "O 2p": {"electrons_per_atom": 4.8, "centre_eV": -5.39, "lower_mark_eV": -8.8, "upper_mark_eV": -3.1}}, "shares_within_0.3_eV_of_the_valence_band_top_percent": {"Ir 5d": 71, "O 2p": 25, "P 3p": 2, "the rest": 2}, "shares_within_0.3_eV_of_the_conduction_band_bottom_percent": {"Ir 5d": 60, "O 2p": 19, "P 3p": 7, "the rest": 14}, "shares_of_the_highest_filled_state_percent": {"Ir 5d": 69, "O 2p": 28, "P 3p": 2, "the rest": 1}, "shares_of_the_lowest_empty_state_percent": {"Ir 5d": 58, "O 2p": 16, "P 3p": 10, "the rest": 16}}, "structure": {"cell": {"a": 5.012, "b": 7.054, "c": 10.379, "alpha": 98.48, "beta": 92.13, "gamma": 92.16}, "sites": [["Ir", "1a", 0, 0, 0], ["Ir", "1g", 0, 0.5, 0.5], ["P", "2i", 0.2365, 0.3076, 0.2303], ["P", "2i", 0.4767, 0.0479, 0.8202], ["P", "2i", 0.4995, 0.3349, 0.641], ["O", "2i", 0.0854, 0.2926, 0.3503], ["O", "2i", 0.0911, 0.2688, 0.1001], ["O", "2i", 0.1873, 0.0789, 0.8428], ["O", "2i", 0.204, 0.3533, 0.6251], ["O", "2i", 0.3298, 0.8779, 0.0687], ["O", "2i", 0.3385, 0.6612, 0.477], ["O", "2i", 0.3815, 0.5131, 0.2388], ["O", "2i", 0.4518, 0.8606, 0.3062], ["O", "2i", 0.4849, 0.1719, 0.2307]], "relaxed_in": "r²SCAN", "starting_structure": "a calculated one from the Materials Project"}, "ground_state": {"method": "r²SCAN", "program": "our DFT code", "energy_above_hull_meV_per_atom": 0, "magnetic_order": "none"}, "notes_on_the_results": {"notes": ["What a shell has below the lowest energy that is counted, as in the 2s bands of N, O and F, is left out, so its count can be short. That limit may run through a band here, so the marks and centres of P 3p may depend on it."]}, "run_times": {"this_property": ["Our DFT code, r²SCAN single point with density of states (26 atoms, 60 k-points, 528-point k-mesh for the density of states): 51 s on 16 vCPUs (AMD EPYC)."]}}